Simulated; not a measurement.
{"formula": "(H3O)HSO4", "space_group": "P2_12_12_1", "property": "Bader charges", "method": {"name": "r²SCAN+rVV10, with Bader's analysis of the density", "program": "our DFT code", "known_error": "In our tests on over 100 crystals, our DFT code's and VASP's mean charges of an element differed by 0.01 e in the median, and by about 0.3 e at most, in perchlorates, where our DFT code's match a calculation with all the electrons."}, "notes": ["Sites are numbered by element in the order of the structure's list, and are given only where an element's atoms differ by 0.05 e or more.", "A Bader charge is not an oxidation state: in a salt it's usually smaller, and in an alloy it also counts how the atoms share the space.", "Our own script averages the atoms' charges, and gives any maximum of the density on a bond between two like atoms of a non-metal or metalloid to those atoms.", "The remaining notes are on the crystal's structure and ground state.", "In a crystal of molecules, the gap in r²SCAN+rVV10 was typically 35 to 45% narrower than by G₀W₀ in our tests."], "values": {"mean_charges_e": {"H": 0.68, "S": 4.07, "O": -1.36}, "charges_of_unlike_sites_e": {"O1": -1.42, "O2": -1.41, "O3": -1.26, "O4": -1.4, "O5": -1.3}, "mean_basin_volumes_Å3": {"H": 1.3, "S": 3.5, "O": 15.7}}, "structure": {"cell": {"a": 6.904, "b": 6.402, "c": 7.901}, "sites": [["H", "4a", 0.1222, 0.0453, 0.4722], ["H", "4a", 0.138, 0.6497, 0.6819], ["H", "4a", 0.152, -0.0048, 0.0366], ["H", "4a", 0.1964, 0.1324, 0.6626], ["S", "4a", 0.1755, 0.5504, 0.3146], ["O", "4a", 0.0415, 0.5549, 0.174], ["O", "4a", 0.08, 0.52, 0.4784], ["O", "4a", 0.2083, 0.0199, 0.5708], ["O", "4a", 0.1933, 0.2697, 0.816], ["O", "4a", 0.1939, 0.6495, 0.7968]], "relaxed_in": "r²SCAN+rVV10", "starting_structure": "a calculated one from the Materials Project"}, "ground_state": {"method": "r²SCAN+rVV10", "program": "our DFT code", "energy_above_hull_meV_per_atom": 0, "magnetic_order": "none"}, "run_times": {"this_property": ["Our DFT code, r²SCAN+rVV10 single point with Bader charges (40 atoms, 120 k-points): 24 s on 16 vCPUs (AMD EPYC)."]}}